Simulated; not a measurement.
{"formula": "Ni5Ru", "space_group": "Cmmm", "property": "electric field gradients and quadrupole couplings", "method": {"name": "r²SCAN", "program": "our DFT code", "known_error": "In our tests on 74 crystals, none a known magnet or with a U, 83 quadrupole couplings lay typically 10% from the measured ones, but small ones can be far off, and in four salts with nearly degenerate d orbitals Fe's Mössbauer splittings were mostly 1.6 to 3 times too large."}, "notes": ["The gradients are for atoms at rest. Vzz is the tensor's principal value of largest size. A coupling is the size of eQVzz/h, for the isotope's tabulated quadrupole moment Q (Stone, IAEA, INDC(NDS)-0833, 2021). A site's number counts its element's sites in the structure's order.", "The gradients are those of the magnetic state, whose order, uneven filling of the orbitals or slight distortion can give a site a gradient or an asymmetry that the structure's symmetry forbids. Where it makes a site's atoms differ, the largest is given. An NQR line leaves out the hyperfine field of that order, which would split it.", "The remaining notes are on the crystal's structure and ground state.", "r²SCAN can give a metal moments that are too large, or that the real one lacks, and can choose the wrong order."], "caution": "Some of these results are doubtful; see the notes after them.", "structure": {"cell": {"a": 3.574, "b": 10.601, "c": 3.564}, "sites": [["Ni", "2a", 0, 0, 0], ["Ni", "4i", 0, 0.3302, 0], ["Ni", "4j", 0, 0.1669, 0.5], ["Ru", "2c", 0.5, 0, 0.5]], "relaxed_in": "r²SCAN", "starting_structure": "a calculated one from the Alexandria database"}, "values": {"sites": {"Ni1": {"Vzz_1e21_V_per_m2": 1.91, "asymmetry": 0.93, "Vzz_axis": "along b", "isotope": "61Ni", "quadrupole_coupling_size_MHz": 7.5, "highest_NQR_line_MHz": 4.25}, "Ni2": {"Vzz_1e21_V_per_m2": 2.2, "asymmetry": 0.26, "Vzz_axis": "along a", "isotope": "61Ni", "quadrupole_coupling_size_MHz": 8.61, "highest_NQR_line_MHz": 4.36}, "Ni3": {"Vzz_1e21_V_per_m2": 2.32, "asymmetry": 0.04, "Vzz_axis": "along c", "isotope": "61Ni", "quadrupole_coupling_size_MHz": 9.08, "highest_NQR_line_MHz": 4.54}, "Ru": {"Vzz_1e21_V_per_m2": 0.28, "asymmetry": 0.82, "isotope": "101Ru", "quadrupole_coupling_size_MHz": 3.11, "highest_NQR_line_MHz": 0.846}}}, "ground_state": {"method": "r²SCAN", "program": "our DFT code", "energy_above_hull_meV_per_atom": 63, "magnetic_order": "ferromagnetic"}, "notes_on_the_results": {"notes": ["By Löwdin's projections, Ni1's d orbitals hold 8.74 electrons, and dxy + dx²−y² − (dxz + dyz)/2 − dz² is −0.01, with z along the axis of Vzz; Ni2's d orbitals hold 8.77 electrons, and dxy + dx²−y² − (dxz + dyz)/2 − dz² is +0.03, with z along the axis of Vzz; Ni3's d orbitals hold 8.77 electrons, and dxy + dx²−y² − (dxz + dyz)/2 − dz² is +0.04, with z along the axis of Vzz. These counts move charge from anions to cations, so they compare only between sites with like neighbours, and to about 0.03 electron. A positive imbalance makes Vzz more positive, but uneven p orbitals, which aren't counted, often outweigh it.", "The gradient at Ni1, Ni2 and Ni3 is less sure than the known error says. In our repeats of gradients over 0.3 × 10²¹ V/m² that passed our other checks, our DFT code's and VASP's sizes differed by over a quarter at 17 of 48 sites of Ni and 12 of 44 of Ir, against 4% of all others.", "At Ru, a coarser mesh of k-points may change the gradient by up to a quarter, or by 0.04 × 10²¹ V/m² where it is small.", "Where the asymmetry is near 1, Vzz's sign and axis say little.", "The remaining notes are on the crystal's structure and ground state.", "The ground state leaves out spin–orbit coupling, which is strong on Ru, and can change or remove the moments, and with them the order and any gap."]}, "run_times": {"this_property": ["Our DFT code, r²SCAN single point with electric field gradients, 2 runs (6 atoms, spin-polarised): 80 s (2,592 k-points) and 89 s (5,760 k-points) on 16 vCPUs (Intel Xeon).", "Our DFT code, r²SCAN single point (6 atoms, 1,344 k-points, spin-polarised): 2.2 min on 4 vCPUs (Intel Xeon).", "Together these used 54 vCPU-minutes."]}}